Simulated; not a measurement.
{"formula": "BiMg2O2(PO4)", "space_group": "Cmcm", "property": "effective masses", "method": {"name": "r²SCAN without spin–orbit coupling or phonons, as the bare bands' conductivity masses, averaged over each edge's carriers at 300 K", "program": "The DFT code and BoltzTraP2 26.3.1", "known_error": "Without spin–orbit coupling, masses in compounds of Tl, Pb, Bi, Po or At can be far off, and in our tests on two lead chalcogenides were about four times the measured ones or more."}, "notes": ["A carrier's mass is the harmonic mean over directions.", "The distance to the next band is the least at one k-point, among the states within 0.1 eV of the edge.", "Spin–orbit coupling on its heavy atoms can change the masses markedly.", "Coordinates of k are in the reciprocal axes of the conventional cell.", "The remaining notes are on the crystal's structure and ground state.", "With spin–orbit coupling a gap in r²SCAN is usually too narrow, so it needn't be nearer the real one than the gap without."], "values": {"electron_mass_mₑ": 0.91, "electron_masses_by_direction_mₑ": {"along c": 0.46, "along a": 0.92, "along b": 30}, "electron_density_of_states_mass_mₑ": 2.3, "effective_density_of_conduction_states_at_300_K_per_cm3": 9e+19, "conduction_bottom_at": "near k = (0.5, 0, 0)", "distance_to_the_next_conduction_band_eV": 0.96, "hole_mass_mₑ": 2.3, "hole_masses_by_direction_mₑ": {"along c": 1.3, "along a": 2.2, "along b": 27}, "hole_density_of_states_mass_mₑ": 8.9, "effective_density_of_valence_states_at_300_K_per_cm3": 6.6e+20, "valence_top_at": "near k = (0.5, 0, 0)", "distance_to_the_next_valence_band_eV": 0.0}, "structure": {"cell": {"a": 7.802, "b": 11.938, "c": 5.285}, "sites": [["Bi", "4c", 0, 0.0969, 0.25], ["Mg", "8g", 0.1954, 0.4037, 0.25], ["P", "4c", 0, 0.698, 0.25], ["O", "8e", 0.1712, 0, 0], ["O", "8f", 0, 0.3764, 0.5079], ["O", "8g", 0.1622, 0.7691, 0.25]], "relaxed_in": "r²SCAN", "starting_structure": "a calculated one from the Materials Project"}, "ground_state": {"method": "r²SCAN", "program": "dft", "energy_above_hull_meV_per_atom": 0, "magnetic_order": "none"}, "notes_on_the_results": {"notes": ["The remaining notes are on the crystal's structure and ground state.", "Without spin–orbit coupling, a wide gap in r²SCAN of an oxide of Bi is typically within about 10% of the measured edge of absorption."]}, "run_times": {"this_property": ["r²SCAN single point with band energies, 6 runs (20 atoms, 48 k-points): from 11 s (bands at 48 k-points) to 36 s (bands at 320 k-points) on 16 vCPUs (AMD EPYC), summing to 2.6 min.", "r²SCAN single point with band energies (20 atoms, 48 k-points, bands at 1 k-point): 14 s on 4 vCPUs (Intel Xeon).", "BoltzTraP2, band interpolation and Boltzmann transport (20 atoms, 7 bands, 688 irreducible k-points): 28 s on 4 vCPUs (Intel Xeon).", "Together these used 44 vCPU-minutes."]}}